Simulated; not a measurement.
{"formula": "Sr2InN2", "space_group": "Cmce", "property": "relaxed structure and formation energy", "method": {"name": "r²SCAN", "program": "dft", "known_error": "On compounds other than oxides and halides in our tests, it missed measured formation enthalpies by 0.06 eV per atom and volumes by 1.6% on average. Its competing phases and elements may have used any of our builds. Put on one zero, their energies agreed within 0.13 meV per atom in nine of ten, but about one magnetic run in fifty ended in another state."}, "notes": ["A learned potential took the relaxation's first steps, and DFT finished it. No distortion of lower symmetry was looked for, except any that an order of spins or orbitals brings, so the crystal may be unstable against one.", "The hull is built from a list of measured and predicted phases of these elements, in the same method. Most of those were relaxed by a learned potential and then loosely by DFT, which in a few left the potential's cell as it was.", "The states at the Fermi level are averaged over about 0.1 eV.", "A label such as Sr1 counts that element's sites, in the structure's order.", "The formation energy is relative to fcc Sr (ferromagnetic in r²SCAN, unlike the real metal; the moments lower that metal by about 8 meV per Sr atom), tetragonal In and N₂ molecules.", "Our list of phases has no other structure of this formula, so none was compared.", "The relaxed crystal is itself among the listed phases, one from the Materials Project."], "caution": "Some of these results are doubtful; see the notes after them.", "structure": {"cell": {"a": 5.355, "b": 11.945, "c": 12.751}, "sites": [["Sr", "8f", 0, 0.0377, 0.142], ["Sr", "8f", 0, 0.1405, 0.5502], ["In", "8f", 0, 0.2368, 0.3212], ["N", "8f", 0, 0.0631, 0.3601], ["N", "8f", 0, 0.1546, 0.9499]], "relaxed_in": "r²SCAN", "before_relaxation": {"source": "a calculated one from the Materials Project", "space_group": "Cmce", "cell": {"a": 5.393, "b": 12.024, "c": 12.911}, "sites": [["Sr", "8f", 0, 0.0372, 0.1419], ["Sr", "8f", 0, 0.141, 0.5494], ["In", "8f", 0, 0.2368, 0.321], ["N", "8f", 0, 0.0624, 0.3609], ["N", "8f", 0, 0.1538, 0.9494]]}}, "values": {"formation_energy_eV_per_atom": -0.574, "energy_above_hull_meV_per_atom": 88, "cohesive_energy_eV_per_atom": 3.69, "band_gap_eV": 0.0, "states_at_fermi_level_per_eV_per_atom": 0.38, "unenhanced_sommerfeld_coefficient_mJ_per_K2_per_mol_of_atoms": 0.9, "density_g_per_cm3": 5.18, "volume_Å3_per_atom": 20.39, "magnetic_order": "ferromagnetic", "kind_of_order_is_decided_in_this_method": false, "net_moment_μB_per_formula_unit": 0.32, "dimensions_of_bonding": 3, "is_polar": false, "nearest_neighbours_Å": {"In–N": 2.09, "Sr–N": 2.58}, "neighbours": {"Sr1": "5 N at 2.58 to 2.82 Å", "Sr2": "5 N at 2.59 to 2.76 Å [SrN₅ square pyramid]", "In": "2 N at 2.09 and 2.13 Å (115° apart)", "N1": "1 In at 2.13 Å and 5 Sr (1 at 2.59, 3 at 2.69 and 1 at 2.80 Å)", "N2": "1 In at 2.09 Å and 5 Sr at 2.58 to 2.82 Å"}, "shortest_distances_of_other_pairs_Å": {"Sr–In": 3.14, "In–In": 3.24, "Sr–Sr": 3.59}, "lowest_mixture_of_other_formulas": [{"formula": "Sr5In2N4", "space_group": "Cmce", "share_of_atoms": 0.55, "formation_energy_eV_per_atom": -0.677, "structure_is_by_analogy": true}, {"formula": "SrN2", "space_group": "I4/mmm", "share_of_atoms": 0.3, "formation_energy_eV_per_atom": -0.654, "structure_is_from": "the Materials Project"}, {"formula": "SrIn2", "space_group": "P6_3/mmc", "share_of_atoms": 0.15, "formation_energy_eV_per_atom": -0.621, "structure_is_from": "the Materials Project"}], "energy_above_that_mixture_meV_per_atom": 88}, "notes_on_the_results": {"notes": ["Through its 5 N, each Sr shares edges with 7 Sr, and corners with 6 Sr (Sr–N–Sr 92 to 179°). That count leaves out In.", "The magnetic order is undecided, since the lowest states are too close to rank with confidence. DFT often gives a metal weak moments that the real one lacks, so this one's may not be real."]}, "run_times": {"relaxation_and_ground_state": ["The learned potential PET-MAD, first guess at the structure, which DFT may not use (20 atoms): 15 s on 4 vCPUs (AMD EPYC).", "r²SCAN single point, 2 runs (20 atoms): 27 s (80 k-points, light settings) and 46 s (24 k-points, spin-polarised) on 4 vCPUs (Intel Xeon).", "r²SCAN single point, 9 runs (20 atoms): from 10 s (80 k-points, spin-polarised, light settings) to 51 s (240 k-points, spin-polarised) on 16 vCPUs, summing to 4.5 min.", "r²SCAN relaxation, 2 runs (20 atoms, 147 k-points, spin-polarised, 5 steps): 73 s to 1.7 min each on 16 vCPUs (Intel Xeon).", "r²SCAN single point with band energies (20 atoms, 240 k-points, bands at 134 k-points, spin-polarised): 88 s on 16 vCPUs (Intel Xeon).", "Together these used 2.5 vCPU-hours."]}}